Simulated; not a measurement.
{"formula": "Sc2Sn", "space_group": "P6_3/mmc", "property": "Mössbauer parameters", "of": {"nucleus": "119Sn"}, "method": {"name": "r²SCAN", "program": "dft", "known_error": "In our tests its isomer shifts missed 27 measured ones by 0.12 mm/s on average, and its splittings were typically a quarter off, and too large for tin(II)."}, "notes": ["The parameters are for atoms at rest. Velocities are for the γ ray of 23.87 keV. The splitting has the sign of eQVzz, for the excited level's tabulated quadrupole moment Q of −132 mb (Stone, IAEA, INDC(NDS)-0833, 2021).", "The hyperfine field rests on the calculated magnetic order, leaves out its orbital and dipolar parts, and isn't given as a value. At Sb in Pd₂MnSb it was 15% too large (Phys. Rev. C 13, OSTI 7362589).", "The isomer shift is against CaSnO₃ or SnO₂, from the density at the nucleus by a straight line that is fitted to the measured shifts of 27 sites. How well it ranks similar crystals hasn't been tested.", "Spin–orbit coupling is left out, which can move the gradients at and beside Sn. In our tests it moved some heavy elements' by next to nothing, and Bi's in Bi₂Se₃ by over half.", "The gradients are those of the magnetic state, whose order, uneven filling of the orbitals or slight distortion can give a site a gradient or an asymmetry that the structure's symmetry forbids.", "The remaining notes are on the crystal's structure and ground state.", "r²SCAN can give a metal moments that are too large, or that the real one lacks, and can choose the wrong order."], "structure": {"cell": {"a": 5.037, "c": 6.188}, "sites": [["Sc", "2a", 0, 0, 0], ["Sc", "2c", "1/3", "2/3", 0.25], ["Sn", "2d", "1/3", "2/3", 0.75]], "relaxed_in": "r²SCAN", "starting_structure": "a calculated one from the Alexandria database"}, "values": {"sites": {"Sn": {"isomer_shift_mm_per_s": 1.68, "quadrupole_splitting_mm_per_s": -0.22, "Vzz_1e21_V_per_m2": 2.65, "asymmetry": 0, "Vzz_axis": "along c (towards a neighbouring Sc)", "contact_hyperfine_field_T": null}}}, "ground_state": {"method": "r²SCAN", "program": "dft", "energy_above_hull_meV_per_atom": 32, "magnetic_order": "ferromagnetic"}, "notes_on_the_results": {"notes": ["At Sn the calculation gives a contact hyperfine field of −29.6 T, counted as positive along the crystal's net spin moment.", "By Löwdin's projections, Sn's valence shell holds 1.41 s and 3.50 p electrons, of which the p orbital along the axis of Vzz holds 1.14 electrons, and the two across it 1.18 each on average. These counts move charge from anions to cations, so they compare only between sites with like neighbours, and to about 0.03 electron. In our tests an imbalance of under 0.2 electron followed the gradient poorly. In a few test crystals an s electron was worth about +3.6 mm/s of shift, and a p electron −0.4."]}, "run_times": {"this_property": ["r²SCAN single point with electric field gradients, 2 runs (6 atoms, spin-polarised): 20 s (1,859 k-points) and 43 s (3,328 k-points) on 16 vCPUs (Intel Xeon).", "r²SCAN single point (6 atoms, 800 k-points, spin-polarised): 60 s on 4 vCPUs (Intel Xeon).", "Together these used 21 vCPU-minutes."]}}